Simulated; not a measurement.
{"step": "CH2OH* → CHOH* + H*", "face": "Rh(211)", "about": "Part of a network of reactions for the thermal atomic layer deposition of Rh on itself. The slab was cut from the crystal at rev-vdW-DF2's lattice (a = 3.811 Å), and is 8.4 Å thick, with its lowest 50% of atoms held. It has (111) terraces three atoms wide, between (100) steps. In rev-vdW-DF2's tests of this slab with Cl, CO and an adatom, a finer k-mesh than the energies' moved an energy of adsorption by up to 0.02 eV (1.3%), a wider cell (where the site was the same) by 0.006 eV (0.4%), and more held layers by 0.03 eV (1.7%), where the percentages are of those energies' mean size. The clean slab has no moment in rev-vdW-DF2, but r²SCAN+rVV10 has a magnetic state that is 2 meV an atom lower, which isn't used.", "method": "Plane-wave PAW DFT in our DFT code. rev-vdW-DF2 made the structures and vibrations, from starts that learned potentials proposed, and r²SCAN+rVV10, optB88-vdW and RPBE are single points on those structures. optB88-vdW is close kin to rev-vdW-DF2, so their agreement shows little, and RPBE has no dispersion, so it binds large fragments too weakly. A star marks what is adsorbed. Each fragment is alone in its cell on a clean face, where a film that grows is crowded and rough. Energies are electronic, with no zero-point energy unless they say so. The slab is Rh72, with its lowest 36 atoms held, in a cell of 1.07 nm² by 25 Å, with a dipole correction. Its k-mesh is 2×2 shifted for structures and 3×3 for energies, which are extrapolated from a Gaussian smearing of 0.2 eV. Each energy had a search for lower electronic states. rev-vdW-DF2's also tested for a magnet, and the other methods have spin only where it found one. Wavenumbers are with the slab held still, so by the reduced mass the stretch of a bond to one of its atoms is too low, by up to about half where that atom is much the lighter. Reactants and products are each at their lowest found, and apart, from runs that aren't among those timed here. Atoms count as bonded within 1.22 times the sum of their covalent radii plus 0.1 Å, and hollows of different stacking aren't told apart.", "search": "The learned potential PET-MAD began 18 scans and 40 guesses with the bonds half made, and refined the lowest, which it also tried at 24 other places. Another learned potential climbed from 32 copies of the lowest tops. DFT tried 3 of the lowest paths, and a lower one may exist. Moves between sites and conformers are taken to be faster than the step. One calculator jumped between all these structures, which is the likely cause of any warning on its trajectory's energy.", "known_errors": ["Against 15 barriers of small molecules on Ru, Rh, Ir and NiAl, derived from measurements (three are those of functionals that match molecular beams, one of them RPBE), the mean absolute error was 0.41 eV (46% of the mean size) in rev-vdW-DF2, 0.50 (55%) in r²SCAN+rVV10, 0.35 (39%) in optB88-vdW and 0.16 (18%) in RPBE. On average rev-vdW-DF2 put the 7 from the gas 0.56 eV (77%) too low, the 5 splittings on the surface 0.29 eV (31%) too low and the 3 recombinations 0.28 eV (22%) too high. In rev-vdW-DF2, 29 differences between them of over 0.2 eV (0.87 on average) were 58% off, and 86% had the right sign. So rev-vdW-DF2 missed our pass mark (0.2 eV and 25%, with differences under 50% off and 85% right in sign). RPBE met it. Trends between faces are barely tested. No measured case had a halogen, a precursor or a large ligand, or was on Mo or a silicide.", "A random 162 steps were searched again on PET-MAD alone, about three times as hard and from another seed. In rev-vdW-DF2 its top was over 0.1 eV lower (about 14% of a typical barrier) in 24, and that much higher in 11. Only 10 of the lower ones were converged saddles that lead to the products, and those were at most 0.5 eV lower.", "As a test of the program alone, VASP made r²SCAN+rVV10 single points on the same structures for 1099 steps of smaller fragments without spin. Its barriers differed from our DFT code's by a mean 0.004 eV (0.6% of their mean size), and by at most 0.03."], "outcome": "The top is a saddle that was converged on DFT's forces, with a negative curvature along its mode. DFT relaxations from its two sides gave the structures before and after it. Those could stop at 0.05 eV/Å, so either may be a shelf and no true minimum.", "top_above_the_reactants_eV": {"rev-vdW-DF2": 0.26, "r²SCAN+rVV10": 0.25, "optB88-vdW": 0.32, "RPBE": 0.21, "range": "0.11 eV, 42% of their mean size (0.07 eV without RPBE)"}, "reaction_energy_eV": {"rev-vdW-DF2": -0.37, "r²SCAN+rVV10": -0.41, "optB88-vdW": -0.31, "RPBE": -0.38, "range": "0.10 eV, 27% of their mean size (0.10 eV without RPBE)", "signs": "agree"}, "rates": {"about": "By transition-state theory, at kT/h over the highest in free energy of the top and the two sides, with no tunnelling, diffusion or count of equivalent paths. Where two fragments meet, a constant is per site, and is to be multiplied by both coverages. The adsorbate's atoms vibrate harmonically on a rigid slab, with imaginary modes and those under 50 cm⁻¹ raised to that, which understates the entropy of what is loosely bound.", "°C": [200, 300, 400], "forward": {"rev-vdW-DF2_zero_point_change_to_the_top_eV": -0.15, "rev-vdW-DF2_prefactor_over_the_top_at_300_°C_per_s": "9.2e+12", "log10_rate_constant_per_s": {"rev-vdW-DF2": [11.7, 12.0, 12.2], "r²SCAN+rVV10": [11.8, 12.1, 12.3], "optB88-vdW": [11.0, 11.4, 11.7], "RPBE": [12.2, 12.4, 12.5], "range": [1.2, 1.0, 0.8], "range_without_RPBE": [0.8, 0.7, 0.6]}}, "backward": {"rev-vdW-DF2_zero_point_change_to_the_top_eV": 0.01, "rev-vdW-DF2_prefactor_over_the_top_at_300_°C_per_s": "8.5e+12", "log10_rate_constant_per_s": {"rev-vdW-DF2": [6.1, 7.3, 8.2], "r²SCAN+rVV10": [5.8, 7.1, 8.0], "optB88-vdW": [6.0, 7.2, 8.1], "RPBE": [6.5, 7.6, 8.5], "range": [0.7, 0.5, 0.5], "range_without_RPBE": [0.3, 0.2, 0.2]}}}, "in_rev-vdW-DF2": {"apart": {"CH2OH*": "C to 1 Rh; O to 1 Rh", "CHOH*": "C to 2 Rh", "H*": "H to 2 Rh"}, "along_the_path": {"before": {"eV_against_the_top_on_the_structures_mesh": -0.07, "parting_C1–H2_Å": 1.22, "bonded": "C to 2 Rh; H to 1 Rh"}, "top": {"eV_against_the_top_on_the_structures_mesh": 0.0, "parting_C1–H2_Å": 1.5, "bonded": "C to 2 Rh; H to 1 Rh"}, "after": {"eV_against_the_top_on_the_structures_mesh": -0.65, "parting_C1–H2_Å": 2.75, "bonded": "C to 2 Rh; H to 2 Rh"}}, "at_the_top": {"bonds_to_the_slab_Å": {"C1–Rh(s)": [2.08, 2.12], "H2–Rh(s)": [1.64]}, "own_bonds_Å": {"C1–H3": 1.1, "C1–O4": 1.36, "O4–H5": 0.99}, "bader_charge_e": -0.07, "bader_charges_e": {"C1": 0.38, "H2": -0.02, "H3": 0.07, "O4": -1.05, "H5": 0.55}, "work_function_eV": {"clean": 5.15, "with_it": 5.12}, "d_band_centre_of_the_bonded_atoms_when_clean_eV": -1.6, "largest_move_of_a_slab_atom_Å": 0.08, "wavenumbers_cm-1": "674i 71 126 242 292 440 551 599 970 1083 1179 1341 1836 2937 3384", "structure_Å": "C1 0.00 0.00 1.62; H2 0.85 -1.24 1.71; H3 -0.65 -0.35 2.44; O4 0.74 1.04 2.09; H5 1.30 1.40 1.35; Rh(s) -1.29 0.44 0.06; Rh(s) 0.78 -1.22 0.07"}}, "run_times": ["a search for a fragment's poses with the learned potential PET-MAD (77 atoms): 210 s on 16 vCPUs (AMD EPYC).", "a search for a step's saddles with the learned potential PET-MAD (77 atoms): 643 s on 16 vCPUs (Intel Xeon).", "rev-vdW-DF2 search for a saddle and its ends in our DFT code, with the learned potential PET-MAD choosing the steps, 2 runs (77 atoms): 660 to 1,059 s each on 16 vCPUs (AMD EPYC, Intel Xeon).", "rev-vdW-DF2 relaxation of a slab in our DFT code (72 atoms): 34 s on 16 vCPUs (AMD EPYC).", "rev-vdW-DF2 single point on a slab in our DFT code, with a search for lower electronic states, 3 runs (72 to 77 atoms): 25 to 574 s each on 16 vCPUs (AMD EPYC, Intel Xeon).", "r²SCAN+rVV10 single point on a slab in our DFT code, with a search for lower electronic states, 2 runs (72 to 77 atoms): 122 to 350 s each on 16 vCPUs (AMD EPYC, Intel Xeon).", "optB88-vdW single point on a slab in our DFT code, with a search for lower electronic states, 2 runs (72 to 77 atoms): 38 to 65 s each on 16 vCPUs (AMD EPYC).", "RPBE single point on a slab in our DFT code, with a search for lower electronic states, 2 runs (72 to 77 atoms): 29 to 47 s each on 16 vCPUs (AMD EPYC).", "searches for saddles and their ends with a learned potential, and not DFT (77 atoms): 16 s on one shared H100.", "rev-vdW-DF2 force constants of an adsorbate by finite differences in our DFT code (77 atoms): 451 s on 16 vCPUs (AMD EPYC)."]}